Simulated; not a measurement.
{"formula": "Mg5Ga", "space_group": "Amm2", "property": "orbital make-up of the electronic states", "method": {"name": "r²SCAN, with Löwdin's projections of the states", "program": "our DFT code", "known_error": "In our tests on 61 crystals, our DFT code and VASP agreed within 0.05 eV on a centre and 1 point on a share nine times in ten, but another choice of orbitals often changes a share by 10 to 60% of itself, and typically moves a centre by 0.1 eV, or by 0.3 for an early metal's d and 0.7 for a metal's p."}, "notes": ["Our DFT code projects the states on free atoms' orbitals, made orthogonal by Löwdin's method, and our own script averages over energy, so counts and shares are approximate.", "A shell's centre is the mean energy of the middle 80% of its filled states, over all its element's atoms, and its marks are the means around their 10% and 90% points. Its count includes its share of the bonds, so a formally empty shell has one too.", "Energies are from the Fermi level, and states are counted down to −17 eV. A shell may have gaps between its marks, so its centre is a mean and needn't be a level. Weight in a distant band can pull a mark far out, and the centre too.", "Densities of states are of both spins, and are converged to about 5%, except beside narrow peaks and in dips. Those at the Fermi level are averaged over about 0.1 eV, so beside a steep edge they take in its tail."], "caution": "Some of these results are doubtful; see the notes after them.", "structure": {"cell": {"a": 5.022, "b": 3.177, "c": 15.904}, "sites": [["Mg", "2a", 0, 0, 0], ["Mg", "2a", 0, 0, 0.3283], ["Mg", "2a", 0, 0, 0.6611], ["Mg", "2b", 0.5, 0, 0.2098], ["Mg", "2b", 0.5, 0, 0.8888], ["Ga", "2b", 0.5, 0, 0.5505]], "relaxed_in": "r²SCAN", "starting_structure": "a calculated one from the Alexandria database"}, "values": {"filled_shells": {"Ga 4s": {"electrons_per_atom": 1.7, "centre_eV": -5.98, "lower_mark_eV": -8.4, "upper_mark_eV": -1.8}, "Ga 4p": {"electrons_per_atom": 3.3, "centre_eV": -2.78, "lower_mark_eV": -5.9, "upper_mark_eV": -0.7}}, "states_at_the_fermi_level_per_eV_per_atom": 0.37, "mean_states_per_eV_per_atom_in_ranges_from_the_fermi_level": {"−1.5 to 0 eV": 0.35, "−0.3 to 0 eV": 0.35, "0 to 0.3 eV": 0.38, "0 to 1.5 eV": 0.41}, "shares_at_the_fermi_level_percent": {"Ga 4p": 21, "Ga 4s": 5, "the rest": 74}, "states_at_the_fermi_level_per_eV_per_atom_of_its_element": {"Ga 4s": 0.1, "Ga 4p": 0.47}}, "ground_state": {"method": "r²SCAN", "program": "our DFT code", "energy_above_hull_meV_per_atom": 53, "magnetic_order": "none"}, "notes_on_the_results": {"notes": ["Within 1.5 eV of the Fermi level the density of states, per eV and atom and averaged over about 0.1 eV, is highest (0.45) at +0.90 eV. Within 1.5 eV of the Fermi level it is lowest (0.30) at −0.45 eV.", "The rest of the states lies in shells that aren't named, such as most elements' outer s, or in no orbital, as between the atoms. At the Fermi level it is so large that the named shells are a poor description. Most metals' empty p shells aren't projected on, so their neighbours' counts and shares take in part of that weight."]}, "run_times": {"this_property": ["Our DFT code, r²SCAN single point with density of states (6 atoms, 847 k-points, 5,733-point k-mesh for the density of states): 35 s on 16 vCPUs (AMD EPYC)."]}}